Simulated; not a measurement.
{"formula": "NbP2Se6", "space_group": "P1", "property": "magnetic ordering temperature, exchange couplings and magnons", "method": {"name": "r²SCAN linear response, with a classical Monte Carlo", "program": "The DFT code and UppASD 6.0.2", "known_error": "On insulators it came within a fifth of the measured ordering temperature for 10 of 16 in our first test, but within a quarter for only 3 of 11 in a second, where it gave 0.5 to 5 times the measured one."}, "notes": ["These values belong to the calculated collinear order, which may well not be the real one, and another order would have others.", "The spins are turned slightly, with all the electrons free to relax, and the energy is mapped on E = −Σ J e·e over pairs of unit vectors, so a positive J favours parallel spins.", "The response is on a k-mesh of 50 points, with 372 empty bands and a smearing of 0.05 eV.", "Moments on 4d and 5d elements, here Nb, often shrink when they're turned far, which this model leaves out. Of the insulators on which we first tested this response against measurement, only one had such spins.", "The Curie–Weiss temperature is much rougher than an ordering temperature, and can have the wrong sign where couplings compete.", "A coupling's neighbours are the number of such pairs that an atom of its first site has, on average.", "With the same couplings, quantum spins S would have mean-field and Curie–Weiss temperatures (S + 1)/S times as large as these classical ones.", "The remaining notes are on the crystal's structure and ground state.", "Without a U, the gap in r²SCAN+rVV10 of a compound with moments on an open d shell can be several times too narrow.", "r²SCAN+rVV10 can choose the wrong magnetic order, or give one to a crystal that really has none."], "caution": "Some of these results are doubtful; see the notes after them.", "structure": {"cell": {"a": 6.322, "b": 6.403, "c": 7.506, "alpha": 65.15, "beta": 65.25, "gamma": 60.44}, "sites": [["Nb", "1a", 0, 0, 0], ["P", "1a", 0.6291, 0.5879, 0.1646], ["P", "1a", 0.7304, 0.6987, 0.8297], ["Se", "1a", 0.0848, 0.3825, 0.7405], ["Se", "1a", 0.2516, 0.8746, 0.2546], ["Se", "1a", 0.4156, 0.7461, 0.7475], ["Se", "1a", 0.6155, 0.2143, 0.2565], ["Se", "1a", 0.796, 0.0425, 0.7402], ["Se", "1a", 0.9247, 0.5764, 0.2484]], "relaxed_in": "r²SCAN+rVV10", "starting_structure": "a calculated one from the Alexandria database"}, "values": {"curie_temperature_K": 19, "mean_field_temperature_K": 25, "curie_weiss_temperature_K": 25, "model_keeps_the_order": true, "magnon_bandwidth_meV": 20, "spin_wave_stiffness_meV_Å2": 94, "exchange_stiffness_pJ_per_m": 0.16, "mean_spins_with_what_they_induce_μB": {"Nb": 1.0}, "chief_couplings": [{"pair": "Nb–Nb", "distance_Å": 6.32, "neighbours": 2, "J_meV": 1.16}, {"pair": "Nb–Nb", "distance_Å": 6.4, "neighbours": 2, "J_meV": 0.69}, {"pair": "Nb–Nb", "distance_Å": 6.4, "neighbours": 2, "J_meV": 0.45}, {"pair": "Nb–Nb", "distance_Å": 7.51, "neighbours": 2, "J_meV": 0.16}, {"pair": "Nb–Nb", "distance_Å": 7.52, "neighbours": 2, "J_meV": 0.38}, {"pair": "Nb–Nb", "distance_Å": 7.55, "neighbours": 2, "J_meV": 0.38}, {"pair": "Nb–Nb", "distance_Å": 9.86, "neighbours": 2, "J_meV": -0.06}]}, "ground_state": {"method": "r²SCAN+rVV10", "program": "dft", "energy_above_hull_meV_per_atom": 41, "magnetic_order": "ferromagnetic", "kind_of_order_is_decided_in_this_method": false}, "notes_on_the_results": {"notes": ["In this calculation it is an insulator, with a gap of 0.49 eV. That is judged on a k-mesh, between whose points so narrow a gap may close.", "All of one atom's couplings add up to: Nb +6.41 meV. The model fades them out between 7 and 14 Å, and each sum is of the faded ones, though the chief couplings are given whole.", "In the model this order is stable against every small turn, so no spiral, canting or other order lies lower.", "The magnons are from linear spin-wave theory without anisotropy. Their stiffness is the geometric mean of three principal values that run from 78 to 120 meV Å².", "In our tests this response put near neighbours' couplings up to about 4 meV too far in favour of the order that it started from. With couplings as weak as these, that can decide whether the order is stable, and raise its temperature and its magnons' energies and speeds.", "The remaining notes are on the crystal's structure and ground state.", "The crystal's relaxation began in space group R3 with 9 atoms in the primitive cell, and didn't keep that symmetry.", "The magnetic order is undecided, since an order that lay near or below parallel spins in rougher runs has no final run on this structure."]}, "run_times": {"this_property": ["r²SCAN single point (36 atoms, 24 k-points, spin-polarised, light settings): 45 s on 16 vCPUs (AMD EPYC).", "r²SCAN single point with exchange couplings (36 atoms, 50 k-points, spin-polarised): 37 min on 32 vCPUs (Intel Xeon).", "UppASD, classical Heisenberg Monte Carlo temperature scan with the model's ground state and spin waves (4 spins and 96 couplings per cell, supercells of some thousands of spins): 16 s on 16 vCPUs (Intel Xeon).", "Together these used 20 vCPU-hours."]}}